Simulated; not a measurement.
{"formula": "YRuSn2", "space_group": "Cmcm", "property": "optical response and colour of a metal", "method": {"name": "r²SCAN", "program": "dft", "known_error": "In our tests on 21 metals, its reflectance near 633 nm missed the measured one by 4 percentage points in the median, but by 19 to 28 in copper, TiN and AuAl₂, and in an earlier test by 38 in VN."}, "notes": ["The spectrum is that of independent particles, without local fields or spin–orbit coupling. The free electrons' damping isn't calculated, but taken as 0.1 eV. The transitions between bands are smeared by 0.1 eV, and their lifetimes, which would smooth peaks and dips, are left out.", "A reflectance is a flat surface's at normal incidence, and the colour is that of its mirror reflection in daylight. They and ε are means over polarisations. The film is free-standing and has that mean ε, and the sunlight is AM1.5G. The sphere is far smaller than the wavelength, and a value for a range is a mean over photon energy. The dip is the lowest clear local minimum from 390 to 750 nm, and its place is only rough.", "The lowest plasmon is taken as the first energy at which ε₁ rises through zero with an ε₂ under 2, or under 5 if that zero is sharp. The strongest peak of energy loss can lie far higher. Over 8 eV ε₁ often grazes zero, so the plasmon can be many eV wide, and another zero could have counted. Its energy hasn't been tested against measurement."], "structure": {"cell": {"a": 4.343, "b": 10.73, "c": 7.426}, "sites": [["Y", "4c", 0, 0.0715, 0.25], ["Ru", "4c", 0, 0.7903, 0.25], ["Sn", "8f", 0, 0.3584, 0.0464]], "relaxed_in": "r²SCAN", "starting_structure": "a calculated one from the Open Quantum Materials Database"}, "values": {"unscreened_plasma_energy_of_free_electrons_eV": 3.46, "least_unscreened_plasma_energy_over_polarisations_eV": 2.46, "polarisation_of_plasmon_and_onset": "along a", "lowest_plasmon_eV": 15.72, "interband_onset_eV": null, "reflectance_percent": {"450 nm": 48, "550 nm": 46, "633 nm": 47, "650 nm": 48}, "permittivity_at_633_nm": {"ε1": 6.0, "ε2": 17}, "dip_in_reflectance": {"wavelength_nm": 570, "reflectance_percent": 45}, "interband_ε2": {"0.5 eV": 33, "0.75 eV": 30, "1 eV": 16, "1.25 eV": 16, "1.5 eV": 22, "2 eV": 16, "3 eV": 15, "5 eV": 11}, "colour_CIELAB": {"L*": 74, "a*": -1, "b*": -2, "C*": 2}, "sunlight_absorbed_by_an_opaque_piece_percent": 49, "daylight_through_a_10_nm_film_percent": 24, "width_of_hyperbolic_range_eV": 0.0, "absorption_of_a_small_sphere_in_water_um2_per_um3": {"400 to 700 nm": 13, "700 to 1350 nm": 5.6}, "mean_interband_ε2_from_800_to_2500_nm": 23}, "ground_state": {"method": "r²SCAN", "program": "dft", "energy_above_hull_meV_per_atom": 0, "magnetic_order": "none"}, "notes_on_the_results": {"notes": ["The free electrons' plasma energy is 3.46 eV (4.6 along a, 3.0 along b and 2.5 along c). The plasmon is given for light polarised along a, where the crystal conducts best. That polarisation's ε₁ first rises through zero at 1.26 eV, but with an ε₂ of 15 that is too damped to count as a plasmon. The lowest zero that is sharp, or has little loss, is the plasmon at 15.72 eV.", "Up to 8 eV, the mean ε₂ of the transitions between bands has local peaks of 38 at 0.6 eV, 23 at 1.6 eV and 20 at 2.4 eV. For light polarised along a, the ε₂ of the transitions between bands is already over 1 at 0.3 eV, the lowest energy that is looked at, so no onset is given. A clear window, in which it stays under 1 just above the plasmon, is looked for only where the plasmon lies under 5 eV.", "At 633 nm, depending on the polarisation, it reflects 44% along a, 50% along b and 46% along c, a contrast of 6 points.", "The absorption of a small sphere of it in water has no strong, clear peak between 0.5 and 5 eV, but rises to 44 μm² per μm³ by 5 eV. The sphere's plasmon needs ε₁ near −3.5 and a small ε₂.", "From 3.95 eV to 5.19 eV, ε₁ is negative for one polarisation and positive for another, and that is the widest of several such stretches. But to count as hyperbolic it has to be larger in size than ε₂ in both, and no such range is 0.05 eV wide. Within that stretch it comes nearest at 5.04 eV, where ε is 0.89 + 12i along a, −2.1 + 9.6i along b and 2.5 + 12i along c."]}, "run_times": {"this_property": ["r²SCAN single point with independent-particle optics (8 atoms, 320 k-points, 70 empty bands, k·p interpolation between the k-points): 59 min on 4 vCPUs (AMD EPYC)."]}}